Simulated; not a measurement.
{"series": "Knocking Mo, kicked with one shared ligand, off bare Mo(100), along the normal, after a modification (12 in the cell, or 15.2 per nm²)", "what_changes": "the modifier, and with it the site", "about": "These values are gathered from the members' own records, and the series may have further members that aren't given here. A pair of members is compared in the methods that have both. The methods disagree on it if two put it in opposite orders, each by more than any stated margin, and it's otherwise too close to tell if one is within that margin. Signs are counted likewise. A percentage is null where the mean size is within the margin. Agreement between methods doesn't show that they're right.", "quantities": [{"quantity": "the least kick that takes it off, in eV", "methods_and_checks": ["Molecular dynamics in r²SCAN in VASP, on few k-points, with each threshold found to within 3%. Where surfaces are compared, each has one site, chosen for its few bonds to the host, and beside a foreign atom if any is. It needn't be the easiest site. A group's atoms all get the same velocity, and the threshold for a recoil of just one of them could be quite different. A sample was searched again in other functionals. Three thresholds in r²SCAN were checked against electron-beam damage. A threshold's largest part is the energy to free an atom, which was checked by 24 elements' cohesive energies, without zero-point or spin–orbit terms. In r²SCAN those are a mean of 0.36 eV (6%) off, and the differences between elements 0.51 eV (25%), of which 94% have the right sign. The three thresholds meet the marks that were set beforehand, but those differences miss theirs, of 20%, so a comparison between elemental solids is rough."], "members": [{"member": "added F: MoF from atom 32, with 12 bonds to F and Mo", "note": "The search was stopped unfinished, for want of computing time. A kick of 6.269 eV took the Mo off, as MoF₃. The threshold may be much lower. Its own record lists doubts."}, {"member": "added N: MoN from atom 35, with 13 bonds to Mo and N", "note": "Its own record lists doubts.", "r²SCAN": 9.36}, {"member": "added S: MoS from atom 32, with 12 bonds to Mo and S", "note": "It probably has to squeeze past another atom.", "r²SCAN": 10.2}]}, {"quantity": "the frozen removal energy, in eV", "methods_and_checks": ["In VASP, on few k-points. The energy to take the kicked atoms far away with every atom frozen, theirs and the slab's, as single points on the r²SCAN structure. The slab and the free atoms are each neutral, and each the lowest that a few starting spins led to. The other methods start from r²SCAN's electronic states, and only rVV10 has long-range dispersion. Nothing relaxes, so it's more than a desorption energy. It can't be measured."], "members": [{"member": "added F: MoF from atom 32, with 12 bonds to F and Mo", "note": "Its own record lists doubts.", "r²SCAN": 8.47, "r²SCAN+rVV10": 9.02, "PBEsol": 9.83, "RPBE": 7.21}, {"member": "added N: MoN from atom 35, with 13 bonds to Mo and N", "note": "Its own record lists doubts.", "r²SCAN": 10.17, "r²SCAN+rVV10": 10.68, "PBEsol": 11.17, "RPBE": 8.67}, {"member": "added S: MoS from atom 32, with 12 bonds to Mo and S", "r²SCAN": 9.07, "r²SCAN+rVV10": 9.65, "PBEsol": 10.76, "RPBE": 8.13}], "agreement": {"margin": 0.1, "all methods": {"on_each_member's_sign": {"agree": 3, "disagree": 0}, "on_each_pair's_order": {"agree": 3, "disagree": 0}}, "r²SCAN+rVV10 against r²SCAN": {"on_each_member's_sign": {"agree": 3, "disagree": 0}, "on_each_pair's_order": {"agree": 3, "disagree": 0}, "mean_difference": 0.547, "mean_absolute_difference_as_percent_of_the_mean_size": 5.9, "mean_absolute_difference_in_changes_between_members_as_percent_of_their_mean_size": 4.1}, "PBEsol against r²SCAN": {"on_each_member's_sign": {"agree": 3, "disagree": 0}, "on_each_pair's_order": {"agree": 3, "disagree": 0}, "mean_difference": 1.35, "mean_absolute_difference_as_percent_of_the_mean_size": 14.6, "mean_absolute_difference_in_changes_between_members_as_percent_of_their_mean_size": 40.6}, "RPBE against r²SCAN": {"on_each_member's_sign": {"agree": 3, "disagree": 0}, "on_each_pair's_order": {"agree": 3, "disagree": 0}, "mean_difference": -1.23, "mean_absolute_difference_as_percent_of_the_mean_size": 13.4, "mean_absolute_difference_in_changes_between_members_as_percent_of_their_mean_size": 32.9}}}]}